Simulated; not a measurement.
{"formula": "Tl4Zn3F10", "space_group": "I4/mmm", "property": "refractive index and optical absorption", "method": {"name": "r²SCAN by independent particles, moved to HSE06's gap, without excitons, local fields, phonons or spin–orbit coupling", "program": "dft", "known_error": "In our tests on 54 crystals with direct gaps over 1.2 eV, it missed the refractive index measured below the gap by 3% on average, while Abbe numbers were about a quarter too high, and absorption near the edge was often only half the measured."}, "notes": ["If p, d or f levels of Tl form a band edge, spin–orbit coupling mixes them, which can brighten a weak or forbidden transition, though not one that parity forbids, and can shrink the spread between polarisations.", "The onsets share the error of HSE06's gap. In our tests on ten halides of Tl or Pb, HSE06 without spin–orbit coupling missed the measured gap by 0.3 eV on average, either way.", "In our tests on five halides of Tl or Pb, HSE06's gap with the coupling was 0.4 to 1.0 eV narrower than the measured one.", "Coordinates of k are in the reciprocal axes of the conventional cell.", "The remaining notes are on the crystal's structure and ground state.", "Without spin–orbit coupling, the gap in r²SCAN of a halide of Tl or Pb is typically about 10% too narrow.", "With spin–orbit coupling a gap in r²SCAN is usually too narrow, so it needn't be nearer the real one than the gap without."], "caution": "Some of these results are doubtful; see the notes after them.", "values": {"refractive_index_at_long_wavelengths": 1.84, "electronic_permittivity": 3.4, "refractive_index_at_589_nm": 1.88, "refractive_index_at_589_nm_by_polarisation": {"across c": 1.89, "along c": 1.88}, "birefringence_at_long_wavelengths": 0.003, "birefringence_at_589_nm": 0.004, "abbe_number": 29, "onset_of_direct_absorption_at_1_per_μm_eV": 4.88, "onset_above_band_gap_eV": 0.07, "onset_of_direct_absorption_at_10_per_μm_eV": 5.03, "direct_absorption_at_589_nm_per_μm": 0, "efficiency_of_an_ideal_solar_cell_0.5_μm_thick_by_direct_absorption_percent": 0.0}, "structure": {"cell": {"a": 4.113, "c": 30.446}, "sites": [["Tl", "4e", 0, 0, 0.2967], ["Tl", "4e", 0, 0, 0.4322], ["Zn", "2a", 0, 0, 0], ["Zn", "4e", 0, 0, 0.1355], ["F", "4c", 0, 0.5, 0], ["F", "4e", 0, 0, 0.0677], ["F", "4e", 0, 0, 0.2008], ["F", "8g", 0, 0.5, 0.1359]], "relaxed_in": "r²SCAN", "starting_structure": "a calculated one from the Alexandria database"}, "ground_state": {"method": "r²SCAN", "program": "dft", "energy_above_hull_meV_per_atom": 0, "magnetic_order": "none"}, "notes_on_the_results": {"notes": ["Every transition is moved up by 0.65 eV, which makes the least direct gap 4.82 eV, as in HSE06. That is also its band gap, to within 0.02 eV.", "The transition across r²SCAN's least direct gap, at a point near k = (0.46, 0, 0.99), is weak: its Kane energy 2|p|²/m is 0.06 eV, as a mean over polarisations (0.00 across c and 0.19 along c). The first transition at that point whose mean Kane energy is 1 eV or more lies 0.17 eV higher.", "Some polarisation reaches 1 per μm at 4.87 eV, and at 4.97 eV all of them do, a spread of 0.10 eV. By axis, it is first reached at 4.87 eV across c and 4.97 eV along c.", "Up to 12 eV, the mean ε₂, smoothed by 0.1 eV, has peaks of 3.6 at 6.4 eV, 3.5 at 7.1 eV, 3.9 at 7.9 eV and 5.1 at 9.1 eV.", "Spin–orbit coupling, which is left out, narrows the least direct gap by 0.19 eV, and may move the onsets by as much."]}, "run_times": {"this_property": ["HSE06 single point with band energies (17 atoms, 25 k-points, bands at 5 k-points): 12 s on 16 vCPUs (AMD EPYC).", "r²SCAN single point with independent-particle optics (17 atoms, 81 k-points, 133 bands, k·p interpolation between the k-points): 69 s on 4 vCPUs (Intel Xeon).", "r²SCAN single point with independent-particle optics (17 atoms, 81 k-points, 1 k-point for the optics, 31 empty bands): 24 s on 4 vCPUs (Intel Xeon).", "Together these used 9.4 vCPU-minutes."]}}